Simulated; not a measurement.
{"series": "HfO2 with n Be on cation sites and n anion vacancies, in a cell of 32 formula units, stress-free", "what_changes": "the number n", "about": "These values are gathered from the members' own records, and the series may have further members that aren't given here. A pair of members is compared in the methods that have both. The methods disagree on it if two put it in opposite orders, each by more than any stated margin, and it's otherwise too close to tell if one is within that margin. Signs are counted likewise. A percentage is null where the mean size is within the margin. Agreement between methods doesn't show that they're right.", "quantities": [{"quantity": "the monoclinic (P2₁/c) phase's energy over the polar phase's, in meV per formula unit"}, {"quantity": "the tetragonal (P4₂/nmc) phase's energy over the polar phase's, in meV per formula unit"}, {"quantity": "the polar phase's gap, in eV", "methods_and_checks": ["DFT, from structures that the learned potential PET-MAD proposed. Each semilocal functional has its own relaxations, and any other method is a single point on those of r²SCAN+rVV10. The gap counts a defect's level. The nearest checks against measurements follow. The HSE06 gap, against a film of Hf0.5Zr0.5O2: 6% too high on 1 value (mark 10%). This met our marks."], "agreement": {"margin": 0.03, "all methods": {"on_each_pair's_order": {"agree": 5, "disagree": 0, "too_close_to_tell": 1}}, "r²SCAN against r²SCAN+rVV10": {"on_each_pair's_order": {"agree": 5, "disagree": 0, "too_close_to_tell": 1}, "mean_difference": 0.0525, "mean_absolute_difference_as_percent_of_the_mean_size": 1.1}, "PBEsol against r²SCAN+rVV10": {"on_each_pair's_order": {"agree": 5, "disagree": 0, "too_close_to_tell": 1}, "mean_difference": -0.515, "mean_absolute_difference_as_percent_of_the_mean_size": 11.2}, "LDA against r²SCAN+rVV10": {"on_each_pair's_order": {"agree": 5, "disagree": 0, "too_close_to_tell": 1}, "mean_difference": -0.55, "mean_absolute_difference_as_percent_of_the_mean_size": 12.0}, "HSE06 against r²SCAN+rVV10": {"on_each_pair's_order": {"agree": 5, "disagree": 0, "too_close_to_tell": 1}, "mean_difference": 1.17, "mean_absolute_difference_as_percent_of_the_mean_size": 25.4}}}, {"quantity": "the barrier to uniform reversal by the tetragonal structure, in meV per formula unit"}, {"quantity": "the barrier to uniform reversal across the cation planes, in meV per formula unit"}, {"quantity": "the barrier on the lowest free path found, in meV per formula unit"}, {"quantity": "the polarisation that reverses by the tetragonal structure, in μC/cm²", "methods_and_checks": ["DFT, from structures that the learned potential PET-MAD proposed. Each semilocal functional has its own relaxations, and any other method is a single point on those of r²SCAN+rVV10. The nearest checks against measurements follow, for r²SCAN+rVV10. The polarisation by the tetragonal route, against spontaneous ones inferred from Y-doped HfO2 films: 12% off on 3 values (mark 20%). This met our marks. That polarisation, against √3 times the remanent one of (111) HfO2 films with Ce, Y or Zr: 2.1 times as large on 5 values (mark 20%); the changes are 46% off; 2 of 2 go the right way. This missed our marks. A remanent value counts only the part of a film that is polar and switches."], "agreement": {"margin": 0.3, "all methods": {"on_each_pair's_order": {"agree": 3, "disagree": 0}}, "r²SCAN against r²SCAN+rVV10": {"on_each_pair's_order": {"agree": 3, "disagree": 0}, "mean_difference": -1.8, "mean_absolute_difference_as_percent_of_the_mean_size": 3.6}, "PBEsol against r²SCAN+rVV10": {"on_each_pair's_order": {"agree": 3, "disagree": 0}, "mean_difference": 0.333, "mean_absolute_difference_as_percent_of_the_mean_size": 0.7}, "LDA against r²SCAN+rVV10": {"on_each_pair's_order": {"agree": 3, "disagree": 0}, "mean_difference": 2.73, "mean_absolute_difference_as_percent_of_the_mean_size": 5.5}}}, {"quantity": "the polarisation that reverses across the cation planes, in μC/cm²", "methods_and_checks": ["DFT, from structures that the learned potential PET-MAD proposed. Each semilocal functional has its own relaxations, and any other method is a single point on those of r²SCAN+rVV10. The nearest checks against measurements follow, for r²SCAN+rVV10. The polarisation by the tetragonal route, against spontaneous ones inferred from Y-doped HfO2 films: 12% off on 3 values (mark 20%). This met our marks. That polarisation, against √3 times the remanent one of (111) HfO2 films with Ce, Y or Zr: 2.1 times as large on 5 values (mark 20%); the changes are 46% off; 2 of 2 go the right way. This missed our marks. A remanent value counts only the part of a film that is polar and switches."]}]}